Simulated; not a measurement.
{"material": "ScGe on GaN(10-10)", "family": "contacts to nitride semiconductors", "design": {"semiconductor": "GaN", "face": "(10-10)", "contact": "ScGe"}, "name": "ScGe on GaN(10-10)", "semiconductor": "GaN", "semiconductor_face": "(10-10)", "contact": "ScGe", "contact_structure": "CrB type", "contact_space_group": "Cmcm", "spin": "none, so any magnetic order is left out", "terminating_element": null, "segregated_element": null, "method": "Periodic cells of alternating semiconductor and contact, each with two interfaces and its own orientation of the contact, which takes the strain. The learned potential PET-MAD chose each cell's endings and arrangement. Our DFT code then relaxed all but the semiconductor's middle in r²SCAN (PAW, 480 eV). A barrier joins r²SCAN's Fermi level to the bulk's HSE06 band edges through the electrostatic potential in that middle, with spin–orbit coupling in the valence edge. It and the interface energy are means of the cell's two interfaces. The interface energy is against the bulk semiconductor and the strained contact, whose strain energy is the learned potential's, at the chemical potentials given, which are in the middle of any range that is left free, and against the pure element for any added atoms. That with no reservoir has each cell at the potentials that favour it least, of those that the two crystals allow. A relaxation has settled once its forces are under 0.12 eV/Å and the next step promises under 0.03 eV, or once they are under 0.35 eV/Å and two steps have gained under 0.03 eV.", "check_against_measurements": {"summary": "This method failed its comparison with measurements on such contacts. Against published electron barriers of 13 contacts on GaN and AlN, it was 1.16 eV off (root mean square), though studies of n-type and p-type layers differ by more than that among themselves. Within one study, the difference between two contacts was 1.00 eV off, which is worse than the 0.42 eV of predicting none. AlGaN₂, BN, most compounds and interface energies are unchecked. That comparison came before the search was made to favour stoichiometric faces, and a rerun of most of its cases was still worse than predicting none. The calculated gaps of GaN and AlN are 3.15 and 5.61 eV, against a measured 3.43 (Liu et al., MRS Proceedings) and 6.02 (Physical Review B 82, 075208, 2010). So these values are this method's, and aren't known to be a real contact's.", "properties": {}}, "notes": ["with one cell, the barrier is that of the arrangement found, and another search could give a different one", "every interface is clean and at 0 K; the search lets the outer 3 to 4 Å of each crystal mix, which for a reactive metal can take up most or all of the contact, as that may be only 11 Å thick", "the search is short and can miss the lowest arrangement, and the barriers have no image lowering or band bending", "the k-mesh is shifted to leave out the zone's centre, so states at a band's very edge aren't sampled; a negative barrier means that the Fermi level lies in the band, and its size is rough", "VASP supplied the band edges' small steps from the k-mesh to the true extrema, and the spin–orbit shift", "in choosing the cells, any more or less N than a stoichiometric face has was priced at whichever end of the semiconductor's range of chemical potentials favours it least"], "electron_barrier_eV": 0.69, "hole_barrier_eV": 2.46, "hse06_band_gap_eV": 3.15, "interface_energy_J_per_m2": 0.9, "interface_energy_with_no_reservoir_J_per_m2": 1.09, "values_are": "means over the cells", "cells_without_a_result": 0, "barrier_standard_error_eV": 0.27, "barrier_standard_error_is": "from the 0.27 eV by which such a contact's cells usually scatter", "chemical_potentials_against_the_elements_eV": {"Ga": -0.65, "N": -0.65, "Sc": -0.91, "Ge": -0.91}, "cells": [{"contact_face": "(001)", "contact_strains_percent": [5.9, 3.0], "area_angstrom2": 66.2, "formula": "Ga64Ge20N65Sc21", "electron_barrier_eV": 0.69, "hole_barrier_eV": 2.46, "interface_energy_J_per_m2": 0.9, "k_mesh": [4, 4, 1], "largest_force_eV_per_angstrom": 0.113, "relaxation_settled": true, "thickest_mixed_layer_angstrom": 0.4, "contact_atoms": 41, "contact_atoms_over_3.6_angstrom_from_the_semiconductors": 27, "structure_from_the_learned_potential": {"lattice_angstrom": [[6.377, 5.194, 0.0], [-6.377, 5.194, 0.0], [0.041, 2.171, 35.382]], "species": ["Sc", "Sc", "Sc", "Ge", "Ge", "Ge", "Ge", "Ge", "Ge", "Sc", "Sc", "Sc", "N", "N", "N", "N", "Ga", "Ga", "Ga", "Ga", "Ga", "Ga", "Ga", "N", "N", "N", "N", "Ga", "N", "N", "N", "Ga", "Ga", "Ga", "N", "Ga", "N", "N", "Ga", "Ga", "N", "N", "Ga", "Ga", "Ga", "N", "Ga", "N", "Ga", "N", "Ga", "N", "Ga", "N", "Ga", "N", "Ga", "N", "Ga", "N", "Ga", "N", "Ga", "N", "Ga", "N", "Ga", "N", "Ga", "N", "Ga", "N", "Ga", "N", "Ga", "N", "Ga", "N", "Ga", "N", "Ga", "N", "Ga", "N", "Ga", "N", "Ga", "N", "Ga", "N", "Ga", "N", "Ga", "N", "Ga", "N", "Ga", "N", "Ga", "N", "Ga", "N", "Ga", "N", "Ga", "N", "Ga", "N", "Ga", "Ga", "Ga", "N", "Ga", "N", "N", "N", "N", "Ga", "N", "N", "Ga", "N", "Ga", "Ga", "Ga", "N", "Ga", "N", "Ga", "Ga", "N", "N", "N", "Ga", "Ga", "Ga", "N", "N", "N", "Ga", "Sc", "Sc", "Sc", "N", "Ge", "Ge", "Sc", "Sc", "Ge", "Ge", "Ge", "Sc", "Sc", "Sc", "Sc", "Ge", "Ge", "Ge", "Ge", "Ge", "Ge", "Sc", "Sc", "Sc", "Sc", "Sc", "Sc", "Ge", "Ge", "Ge"], "cartesian_positions_angstrom": [[-0.004, 0.963, -14.176], [-2.112, 6.169, -14.141], [2.093, 6.17, -14.138], [-4.311, 3.83, -14.076], [-0.014, 3.841, -14.078], [4.291, 3.826, -14.069], [-4.247, 5.702, -12.42], [4.229, 5.703, -12.419], [-0.01, 5.603, -12.235], [2.077, 3.331, -12.234], [-2.104, 3.335, -12.23], [-0.008, 8.532, -11.801], [1.649, 3.243, -10.184], [-1.654, 3.243, -10.184], [1.483, 8.4, -10.169], [-1.485, 8.401, -10.167], [-4.75, 5.174, -10.077], [4.75, 5.175, -10.078], [-1.539, 5.198, -10.06], [1.538, 5.198, -10.062], [-0.002, 2.603, -9.292], [-3.123, 7.793, -9.253], [3.12, 7.792, -9.251], [-0.001, 0.653, -9.217], [-3.146, 5.835, -9.19], [3.145, 5.834, -9.19], [0.0, 5.814, -9.075], [-0.0, 7.758, -9.073], [-0.001, 3.207, -7.412], [-3.204, 3.227, -7.399], [3.203, 3.227, -7.399], [-0.0, 10.402, -7.345], [-3.177, 5.184, -7.334], [3.176, 5.183, -7.334], [-0.0, 8.446, -7.301], [0.0, 5.153, -7.266], [4.774, 5.831, -6.447], [-4.776, 5.83, -6.447], [-1.6, 2.589, -6.465], [1.599, 2.589, -6.465], [-1.599, 5.828, -6.412], [1.598, 5.828, -6.412], [-1.606, 7.787, -6.416], [1.606, 7.787, -6.416], [1.598, 5.185, -4.574], [1.594, 3.23, -4.622], [-1.597, 5.186, -4.574], [-1.595, 3.23, -4.622], [4.783, 5.199, -4.591], [-1.599, 8.437, -4.596], [-4.782, 5.199, -4.591], [1.598, 8.437, -4.596], [0.0, 2.599, -3.682], [0.0, 0.642, -3.682], [-3.188, 2.599, -3.682], [3.188, 5.836, -3.682], [3.188, 2.599, -3.682], [-3.188, 5.836, -3.682], [0.0, 7.792, -3.682], [0.0, 5.836, -3.682], [3.188, 5.196, -1.841], [3.188, 3.239, -1.841], [0.0, 5.196, -1.841], [0.0, 3.239, -1.841], [0.0, 0.002, -1.841], [0.0, 8.433, -1.841], [-3.188, 5.196, -1.841], [-3.188, 3.239, -1.841], [1.594, 2.599, -0.92], [-4.783, 5.836, -0.92], [-1.594, 2.599, -0.92], [4.783, 5.836, -0.92], [-1.594, 7.792, -0.92], [-1.594, 5.836, -0.92], [1.594, 7.792, -0.92], [1.594, 5.836, -0.92], [4.783, 5.196, 0.92], [-1.594, 8.433, 0.92], [1.594, 5.196, 0.92], [1.594, 3.239, 0.92], [-4.783, 5.196, 0.92], [1.594, 8.433, 0.92], [-1.594, 5.196, 0.92], [-1.594, 3.239, 0.92], [3.188, 2.599, 1.841], [-3.188, 5.836, 1.841], [0.0, 2.599, 1.841], [0.0, 0.642, 1.841], [0.0, 7.792, 1.841], [0.0, 5.836, 1.841], [-3.188, 2.599, 1.841], [3.188, 5.836, 1.841], [0.0, 0.002, 3.682], [0.0, 8.433, 3.682], [3.188, 5.196, 3.682], [3.188, 3.239, 3.682], [-3.188, 5.196, 3.682], [-3.188, 3.239, 3.682], [0.0, 5.196, 3.682], [0.0, 3.239, 3.682], [-1.601, 7.786, 4.584], [-1.598, 5.831, 4.618], [1.596, 2.606, 4.597], [-4.779, 5.845, 4.59], [1.598, 7.785, 4.573], [1.595, 5.832, 4.609], [-1.591, 2.606, 4.599], [4.781, 5.843, 4.592], [-4.77, 5.196, 6.404], [4.778, 5.194, 6.408], [1.601, 5.195, 6.445], [1.598, 8.432, 6.411], [-1.609, 5.192, 6.457], [-1.613, 8.429, 6.432], [1.608, 3.245, 6.457], [-1.589, 3.238, 6.464], [0.009, 0.67, 7.29], [-0.002, 7.766, 7.273], [-0.004, 5.816, 7.368], [3.208, 5.831, 7.367], [3.179, 7.792, 7.338], [-3.216, 5.833, 7.394], [0.024, 2.624, 7.378], [-3.192, 7.788, 7.381], [0.024, 10.398, 9.058], [0.0, 8.444, 9.084], [3.259, 5.185, 9.196], [-3.232, 3.258, 9.197], [-0.003, 5.19, 9.215], [-3.287, 5.224, 9.243], [0.036, 3.248, 9.268], [3.214, 3.227, 9.269], [1.635, 5.862, 10.051], [1.538, 7.796, 10.049], [-1.611, 2.568, 10.06], [-1.529, 7.772, 10.077], [-1.639, 5.813, 10.1], [4.874, 5.782, 10.124], [-4.892, 5.877, 10.258], [1.645, 2.695, 10.315], [-0.084, 0.409, 11.775], [2.041, 5.654, 12.058], [-1.98, 5.493, 12.113], [1.952, 3.575, 12.158], [-0.08, 8.033, 12.252], [-2.048, 2.837, 12.446], [3.667, 3.218, 13.401], [0.428, 3.233, 13.623], [-4.237, 6.001, 13.826], [4.275, 5.977, 13.902], [0.02, 6.079, 13.939], [2.111, 8.416, 14.014], [2.159, 5.562, 15.79], [0.056, 0.365, 15.728], [-2.122, 5.578, 15.744], [2.175, 2.684, 15.714], [-0.018, 7.881, 15.786], [-2.049, 2.662, 15.725], [-4.218, 5.975, 17.585], [0.026, 6.001, 17.589], [4.288, 6.002, 17.573], [2.171, 8.328, 17.609], [0.042, 3.154, 17.56], [-2.104, 8.348, 17.584], [2.165, 5.532, 19.405], [0.033, 0.33, 19.376], [-2.103, 5.532, 19.397], [2.163, 2.665, 19.406], [0.029, 7.89, 19.409], [-2.089, 2.663, 19.419]]}, "structure_relaxed_in_r2scan": {"lattice_angstrom": [[6.377, 5.194, 0.0], [-6.377, 5.194, 0.0], [0.041, 2.165, 35.383]], "species": ["Sc", "Sc", "Sc", "Ge", "Ge", "Ge", "Ge", "Ge", "Ge", "Sc", "Sc", "Sc", "N", "N", "N", "N", "Ga", "Ga", "Ga", "Ga", "Ga", "Ga", "Ga", "N", "N", "N", "N", "Ga", "N", "N", "N", "Ga", "Ga", "Ga", "N", "Ga", "N", "N", "Ga", "Ga", "N", "N", "Ga", "Ga", "Ga", "N", "Ga", "N", "Ga", "N", "Ga", "N", "Ga", "N", "Ga", "N", "Ga", "N", "Ga", "N", "Ga", "N", "Ga", "N", "Ga", "N", "Ga", "N", "Ga", "N", "Ga", "N", "Ga", "N", "Ga", "N", "Ga", "N", "Ga", "N", "Ga", "N", "Ga", "N", "Ga", "N", "Ga", "N", "Ga", "N", "Ga", "N", "Ga", "N", "Ga", "N", "Ga", "N", "Ga", "N", "Ga", "N", "Ga", "N", "Ga", "N", "Ga", "N", "Ga", "Ga", "Ga", "N", "Ga", "N", "N", "N", "N", "Ga", "N", "N", "Ga", "N", "Ga", "Ga", "Ga", "N", "Ga", "N", "Ga", "Ga", "N", "N", "N", "Ga", "Ga", "Ga", "N", "N", "N", "Ga", "Sc", "Sc", "Sc", "N", "Ge", "Ge", "Sc", "Sc", "Ge", "Ge", "Ge", "Sc", "Sc", "Sc", "Sc", "Ge", "Ge", "Ge", "Ge", "Ge", "Ge", "Sc", "Sc", "Sc", "Sc", "Sc", "Sc", "Ge", "Ge", "Ge"], "cartesian_positions_angstrom": [[0.003, 0.983, -14.179], [-2.118, 6.213, -14.169], [2.098, 6.209, -14.168], [-4.312, 3.831, -14.058], [-0.016, 3.863, -14.085], [4.299, 3.829, -14.052], [-4.233, 5.712, -12.415], [4.233, 5.723, -12.421], [-0.003, 5.63, -12.222], [2.042, 3.324, -12.23], [-2.062, 3.331, -12.225], [-0.002, 8.498, -11.775], [1.653, 3.253, -10.174], [-1.657, 3.253, -10.172], [1.479, 8.403, -10.148], [-1.481, 8.405, -10.15], [-4.745, 5.18, -10.1], [4.743, 5.181, -10.103], [-1.529, 5.209, -10.076], [1.529, 5.209, -10.077], [-0.002, 2.613, -9.297], [-3.122, 7.798, -9.257], [3.12, 7.797, -9.255], [-0.001, 0.664, -9.226], [-3.142, 5.844, -9.191], [3.142, 5.842, -9.192], [-0.0, 5.825, -9.065], [-0.001, 7.764, -9.062], [-0.0, 3.214, -7.402], [-3.202, 3.234, -7.388], [3.201, 3.234, -7.39], [-0.001, 10.41, -7.364], [-3.175, 5.189, -7.348], [3.174, 5.189, -7.348], [-0.001, 8.455, -7.285], [-0.0, 5.158, -7.272], [4.776, 5.834, -6.45], [-4.777, 5.834, -6.45], [-1.599, 2.592, -6.469], [1.598, 2.592, -6.47], [-1.601, 5.833, -6.409], [1.6, 5.833, -6.409], [-1.609, 7.792, -6.417], [1.607, 7.792, -6.417], [1.598, 5.186, -4.581], [1.594, 3.231, -4.617], [-1.598, 5.186, -4.581], [-1.594, 3.231, -4.617], [4.782, 5.2, -4.6], [-1.599, 8.438, -4.59], [-4.783, 5.2, -4.601], [1.598, 8.439, -4.59], [0.0, 2.599, -3.682], [0.0, 0.642, -3.682], [-3.188, 2.599, -3.682], [3.188, 5.836, -3.682], [3.188, 2.599, -3.682], [-3.188, 5.836, -3.682], [0.0, 7.792, -3.682], [0.0, 5.836, -3.682], [3.188, 5.196, -1.841], [3.188, 3.239, -1.841], [0.0, 5.196, -1.841], [0.0, 3.239, -1.841], [0.0, 0.002, -1.841], [0.0, 8.433, -1.841], [-3.188, 5.196, -1.841], [-3.188, 3.239, -1.841], [1.594, 2.599, -0.92], [-4.783, 5.836, -0.92], [-1.594, 2.599, -0.92], [4.783, 5.836, -0.92], [-1.594, 7.792, -0.92], [-1.594, 5.836, -0.92], [1.594, 7.792, -0.92], [1.594, 5.836, -0.92], [4.783, 5.196, 0.92], [-1.594, 8.433, 0.92], [1.594, 5.196, 0.92], [1.594, 3.239, 0.92], [-4.783, 5.196, 0.92], [1.594, 8.433, 0.92], [-1.594, 5.196, 0.92], [-1.594, 3.239, 0.92], [3.188, 2.599, 1.841], [-3.188, 5.836, 1.841], [0.0, 2.599, 1.841], [0.0, 0.642, 1.841], [0.0, 7.792, 1.841], [0.0, 5.836, 1.841], [-3.188, 2.599, 1.841], [3.188, 5.836, 1.841], [0.0, 0.002, 3.682], [0.0, 8.433, 3.682], [3.188, 5.196, 3.682], [3.188, 3.239, 3.682], [-3.188, 5.196, 3.682], [-3.188, 3.239, 3.682], [0.0, 5.196, 3.682], [0.0, 3.239, 3.682], [-1.602, 7.786, 4.59], [-1.598, 5.83, 4.613], [1.595, 2.606, 4.606], [-4.779, 5.845, 4.587], [1.598, 7.784, 4.579], [1.595, 5.831, 4.604], [-1.592, 2.605, 4.609], [4.782, 5.843, 4.588], [-4.77, 5.197, 6.408], [4.777, 5.197, 6.411], [1.6, 5.196, 6.448], [1.6, 8.434, 6.406], [-1.61, 5.194, 6.461], [-1.617, 8.432, 6.427], [1.604, 3.245, 6.459], [-1.593, 3.24, 6.468], [0.008, 0.672, 7.285], [-0.004, 7.77, 7.274], [-0.005, 5.822, 7.358], [3.206, 5.834, 7.356], [3.172, 7.793, 7.353], [-3.216, 5.834, 7.388], [0.018, 2.624, 7.39], [-3.192, 7.787, 7.389], [0.026, 10.407, 9.067], [-0.003, 8.455, 9.066], [3.26, 5.182, 9.197], [-3.249, 3.26, 9.201], [-0.002, 5.191, 9.218], [-3.29, 5.222, 9.252], [0.028, 3.251, 9.265], [3.216, 3.229, 9.26], [1.641, 5.854, 10.032], [1.513, 7.784, 10.061], [-1.626, 2.573, 10.08], [-1.523, 7.768, 10.072], [-1.639, 5.821, 10.091], [4.87, 5.793, 10.114], [-4.891, 5.879, 10.242], [1.644, 2.692, 10.321], [-0.091, 0.429, 11.784], [2.029, 5.633, 12.052], [-1.962, 5.502, 12.113], [1.967, 3.576, 12.135], [-0.051, 8.061, 12.222], [-1.999, 2.865, 12.467], [3.68, 3.226, 13.419], [0.473, 3.245, 13.611], [-4.22, 6.0, 13.798], [4.27, 5.976, 13.872], [0.016, 6.112, 13.925], [2.118, 8.43, 14.047], [2.157, 5.571, 15.774], [0.062, 0.379, 15.714], [-2.12, 5.577, 15.754], [2.181, 2.67, 15.744], [-0.013, 7.892, 15.811], [-2.047, 2.627, 15.756], [-4.222, 5.937, 17.576], [0.028, 5.984, 17.591], [4.296, 5.977, 17.576], [2.178, 8.307, 17.602], [0.049, 3.134, 17.543], [-2.11, 8.335, 17.582], [2.178, 5.534, 19.403], [0.039, 0.337, 19.396], [-2.106, 5.539, 19.394], [2.164, 2.657, 19.397], [0.031, 7.898, 19.388], [-2.084, 2.664, 19.394]]}}], "notes_on_the_results": {"notes": ["the search could add or remove atoms at the chemical potentials given, as if from a reservoir, and the interface energy includes what that gained; had the two crystals been their only source, with pure elements left over, the same cells would give 1.09 J/m², or less if those elements reacted in turn"]}, "run_times": ["structure search with the learned potential PET-MAD (170 atoms): 937 s on 16 vCPUs (AMD EPYC).", "r²SCAN relaxation in our DFT code (170 atoms): 161 s on 16 vCPUs (AMD EPYC).", "r²SCAN single point in our DFT code (170 atoms): 726 s on 16 vCPUs (AMD EPYC)."]}